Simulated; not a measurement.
{"formula": "Na3AuS2", "space_group": "R-3c", "property": "phonon spectrum", "method": {"name": "harmonic phonons by finite displacements in r²SCAN", "program": "The DFT code for the forces and phonopy 4.13 for the interpolation, with our own scripts for the force constants and sums", "known_error": "In our tests of r²SCAN on insulators without moments, the highest optical frequency at Γ, without any longitudinal shift, was typically 1.3% from the measured one (91 crystals) and the entropy at 298 K 1.2% (62), with nine in ten within about 6 and 4%, but one soft polar mode was 30% too low."}, "notes": ["The force constants are from frozen waves at 4 distinct wavevectors, on a superlattice that is at least 14 Å across.", "The LO–TO splitting is from Born charges and ε∞ found by perturbation theory with r²SCAN.", "The optical frequencies at Γ are without the shift of the longitudinal modes.", "The sums over the modes are given whether or not the crystal survives to each temperature, and leave out anharmonicity and thermal expansion.", "An instability between the calculated wavevectors could be missed, as could a weak one to a uniform strain.", "The Debye temperature is that of a Debye spectrum with the same mean frequency, and can lie far from the usual one, which rests on the sound waves.", "The dispersion's lines are in the reciprocal axes of the conventional cell, and run from Γ up to the wave that doubles the primitive cell. A point with * is interpolated, which is least sure for the lowest branches, and can make a real mode imaginary. At ζ = 0 the longitudinal modes have their shift for that direction.", "Wavevectors q are in the reciprocal axes of the conventional cell.", "The values leave out spin–orbit coupling.", "The remaining notes are on the crystal's structure and ground state.", "The gap in r²SCAN is typically 20 to 30% too narrow, by our tests."], "structure": {"cell": {"a": 7.591, "c": 16.68}, "sites": [["Na", "18e", 0.2837, 0, 0.25], ["Au", "6b", 0, 0, 0], ["S", "12c", 0, 0, 0.1384]], "relaxed_in": "r²SCAN", "starting_structure": "a measured one from the Crystallography Open Database"}, "values": {"has_imaginary_modes": false, "highest_frequency_cm-1": 381, "optical_frequencies_at_gamma_cm-1": [58, 58, 73, 103, 103, 123, 128, 128, 131, 131, 135, 135, 146, 153, 153, 159, 162, 162, 166, 166, 167, 186, 186, 188, 191, 197, 197, 204, 204, 341, 351, 361, 362], "highest_longitudinal_frequency_at_gamma_cm-1": 381, "frequencies_at_zone_boundary_cm-1": {"q = (0, 1/2, 1)": [39, 48, 51, 55, 66, 72, 80, 99, 106, 116, 120, 128, 129, 130, 141, 144, 150, 150, 151, 160, 161, 166, 179, 181, 185, 195, 197, 199, 204, 207, 214, 216, 343, 356, 362, 366], "q = (1/2, 0, 1/2)": [42, 42, 48, 48, 61, 61, 104, 104, 113, 113, 124, 124, 129, 129, 141, 141, 146, 146, 161, 161, 166, 166, 176, 176, 185, 185, 190, 190, 199, 199, 230, 230, 351, 351, 362, 362], "q = (0, 0, 3/2)": [58, 58, 58, 58, 67, 67, 92, 92, 92, 92, 135, 135, 135, 135, 145, 145, 157, 157, 157, 157, 163, 163, 184, 184, 184, 184, 199, 199, 200, 200, 200, 200, 348, 348, 370, 370]}, "dispersion_cm-1": {"(ζ, 0, 0)": {"ζ = 0": [0, 0, 0, 58, 58, 73, 103, 104, 123, 128, 128, 131, 131, 135, 135, 146, 153, 155, 159, 162, 162, 166, 166, 167, 186, 188, 190, 191, 197, 197, 204, 262, 341, 351, 361, 362], "ζ = 3/4*": [41, 47, 53, 55, 62, 69, 89, 99, 105, 112, 127, 128, 133, 135, 142, 144, 146, 149, 153, 162, 165, 171, 178, 179, 183, 192, 193, 193, 199, 201, 209, 219, 344, 356, 363, 372], "ζ = 3/2": [39, 48, 51, 55, 66, 72, 80, 99, 106, 116, 120, 128, 129, 130, 141, 144, 150, 150, 151, 160, 161, 166, 179, 181, 185, 195, 197, 199, 204, 207, 214, 216, 343, 356, 362, 366]}, "(ζ, ζ, 0)": {"ζ = 0": [0, 0, 0, 58, 58, 73, 103, 104, 123, 128, 128, 131, 131, 135, 135, 146, 153, 155, 159, 162, 162, 166, 166, 167, 186, 188, 190, 191, 197, 197, 204, 262, 341, 351, 361, 362], "ζ = 1/3*": [36, 46, 48, 49, 62, 69, 97, 101, 106, 117, 118, 123, 129, 130, 142, 143, 149, 155, 158, 161, 165, 166, 169, 174, 183, 188, 194, 197, 201, 209, 216, 235, 343, 354, 361, 365], "ζ = 1/2": [39, 48, 51, 55, 66, 72, 80, 99, 106, 116, 120, 128, 129, 130, 141, 144, 150, 150, 151, 160, 161, 166, 179, 181, 185, 195, 197, 199, 204, 207, 214, 216, 343, 356, 362, 366]}, "(0, 0, ζ)": {"ζ = 0": [0, 0, 0, 58, 58, 73, 103, 103, 128, 128, 130, 131, 131, 135, 135, 153, 153, 159, 162, 162, 166, 166, 167, 167, 186, 186, 188, 191, 197, 197, 204, 204, 351, 361, 362, 381], "ζ = 3/4*": [30, 30, 58, 60, 61, 61, 95, 95, 119, 119, 133, 133, 134, 136, 136, 146, 146, 151, 153, 161, 161, 174, 174, 182, 187, 191, 191, 197, 197, 199, 201, 201, 345, 360, 362, 380], "ζ = 3/2": [58, 58, 58, 58, 67, 67, 92, 92, 92, 92, 135, 135, 135, 135, 145, 145, 157, 157, 157, 157, 163, 163, 184, 184, 184, 184, 199, 199, 200, 200, 200, 200, 348, 348, 370, 370]}}, "density_of_states": {"bin_width_cm-1": 20, "percent_of_modes": [0, 2, 9, 5, 3, 8, 13, 13, 12, 14, 7, 2, 0, 0, 0, 0, 0, 5, 6, 0]}, "mean_frequency_cm-1": 163, "mean_frequency_by_element_cm-1": {"Na": 156, "Au": 82, "S": 214}, "debye_temperature_of_the_mean_frequency_K": 312, "widest_gap_cm-1": 79, "branch_groups": [{"branches": 6, "range_cm-1": [0, 73], "kinetic_energy_percent": {"Au": 79, "S": 12}}, {"branches": 26, "range_cm-1": [80, 262], "kinetic_energy_percent": {"Na": 67, "S": 30}}, {"branches": 4, "range_cm-1": [341, 381], "kinetic_energy_percent": {"S": 89}}], "zero_point_energy_meV_per_atom": 30.3, "vibrational_free_energy_meV_per_atom": {"50 K": 29, "100 K": 25, "200 K": 4, "298 K": -28, "600 K": -168, "1000 K": -413}, "vibrational_entropy_J_per_K_mol_atoms": {"50 K": 4.5, "100 K": 12.9, "200 K": 26.4, "298 K": 35.4, "600 K": 52.3, "1000 K": 64.9}, "isochoric_heat_capacity_J_per_K_mol_atoms": {"50 K": 8.0, "100 K": 16.3, "200 K": 21.9, "298 K": 23.4, "600 K": 24.5, "1000 K": 24.8}, "isochoric_specific_heat_at_298_K_J_per_g_K": 0.426, "mean_on_site_force_constant_N_per_m": {"Na": 35, "Au": 144, "S": 106}, "rms_displacement_along_one_axis_at_298_K_Å": {"Na": 0.145, "Au": 0.12, "S": 0.125}, "rms_displacement_along_one_axis_at_0_K_Å": {"Na": 0.072, "Au": 0.039, "S": 0.058}, "rms_displacement_by_axis_at_298_K_Å": {"Na": {"c": 0.144, "perpendicular to c": 0.145}, "Au": {"c": 0.102, "perpendicular to c": 0.128}, "S": {"c": 0.103, "perpendicular to c": 0.135}}}, "ground_state": {"method": "r²SCAN", "program": "dft", "energy_above_hull_meV_per_atom": 0, "magnetic_order": "none"}, "notes_on_the_results": {"notes": ["The zone's boundary is listed only where a wave doubles the cell. The softest mode there has 77% of its kinetic energy on Au, 12% on Na and 11% on S, and moves the atoms mostly perpendicular to c. Au moves furthest."]}, "run_times": {"this_property": ["r²SCAN single point, 9 runs (12 atoms, 4×4×4 k-mesh): 13 to 26 s each on 4 vCPUs (AMD EPYC), summing to 3.3 min.", "r²SCAN single point, 23 runs (24 atoms, 32 k-points): 13 to 20 s each on 16 vCPUs, summing to 6.0 min.", "r²SCAN DFPT permittivity and Born charges with their ground state (12 atoms, 50 k-points, further k-points of its own for the field's response): 22 s on 16 vCPUs (AMD EPYC).", "phonopy, phonon spectrum and thermal properties from given force constants (12 atoms): 3 s on 4 vCPUs (AMD EPYC).", "phonopy, phonon density of states from given force constants (12 atoms): 2 s on 4 vCPUs (AMD EPYC).", "phonopy, phonon dispersion from given force constants (12 atoms): 1 s on 4 vCPUs (AMD EPYC).", "Together these used 1.9 vCPU-hours."]}}